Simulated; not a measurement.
{"material": "amorphous Hf₄₈Al₄₀Zr₁₂ oxide", "nominal_atomic_percent": {"Al": 14.29, "Hf": 17.14, "O": 64.29, "Zr": 4.29}, "how_its_cells_were_made": "The learned potential PET-MAD-S 1.6 cooled 6 melts of about 98 atoms (starting temperature 3700 to 4300 K) at 81 to 95 K/ps, with its pressure corrected to DFT's, to 45% of their starting temperature, and then to 300 K in a few ps. VASP, in r²SCAN+rVV10 without spin, then relaxed each glass's atoms and volume at 0 K. Springs kept the hot anions from pairing. So fast a quench leaves more disorder than a real glass has, and the composition may really crystallise or unmix.", "cell": "Number 1 of 6. One cell's values scatter about the glass's.", "atoms_in_the_cell": {"Al": 14, "Hf": 17, "O": 63, "Zr": 4}, "structure": {"method": "A learned potential's quench, last relaxed in r²SCAN+rVV10 by our DFT code.", "cubic_cell_side_angstrom": 10.362, "positions_angstrom": {"Al": [[3.13, 4.96, 2.03], [0.7, 3.78, 5.7], [8.0, 6.87, 2.8], [1.8, 6.04, 4.53], [4.92, 7.58, 3.82], [0.82, 3.13, 2.95], [2.71, 5.28, 9.15], [5.2, 3.68, 8.0], [6.95, 0.89, 8.65], [2.11, 1.99, 1.07], [8.81, 2.93, 4.34], [1.07, 0.43, 3.66], [9.86, 8.19, 4.22], [4.42, 6.12, 6.33]], "Hf": [[7.42, 6.55, 9.16], [6.27, 1.44, 5.88], [3.47, 2.94, 4.94], [4.03, 0.17, 3.15], [7.81, 0.1, 3.06], [9.51, 8.35, 0.58], [2.66, 7.8, 1.47], [5.51, 1.8, 0.64], [1.73, 9.57, 9.26], [10.22, 4.5, 9.26], [8.02, 3.92, 6.92], [9.7, 1.42, 9.43], [7.22, 8.25, 5.78], [2.72, 1.99, 8.1], [5.77, 4.49, 3.53], [8.24, 3.63, 1.4], [4.91, 8.95, 8.46]], "O": [[9.39, 4.21, 5.48], [3.25, 10.26, 7.82], [2.12, 9.45, 2.77], [3.3, 6.84, 5.05], [1.71, 4.18, 4.23], [5.92, 0.31, 2.15], [5.05, 1.64, 4.34], [8.98, 5.59, 7.75], [1.12, 5.49, 6.22], [3.45, 8.86, 10.06], [9.98, 3.0, 0.29], [8.47, 7.11, 4.63], [3.99, 3.71, 3.02], [2.62, 1.37, 3.96], [2.09, 6.29, 2.75], [4.43, 8.55, 2.22], [9.15, 7.65, 9.1], [7.03, 10.09, 4.91], [4.41, 2.42, 6.8], [9.61, 3.88, 2.85], [0.84, 1.47, 2.18], [8.06, 2.0, 2.96], [7.59, 1.89, 10.16], [1.99, 1.19, 9.9], [0.16, 2.14, 4.57], [1.97, 2.82, 6.43], [1.1, 6.05, 8.81], [3.72, 1.36, 1.45], [0.93, 7.59, 5.02], [8.47, 5.0, 10.25], [9.56, 3.09, 8.02], [8.1, 9.7, 1.25], [6.81, 7.86, 7.65], [9.65, 7.58, 2.52], [3.2, 5.84, 0.43], [4.79, 6.09, 2.81], [5.69, 7.57, 9.82], [1.88, 3.67, 9.08], [5.8, 6.89, 5.3], [6.52, 4.94, 8.01], [9.7, 9.95, 3.84], [5.98, 0.02, 7.32], [7.68, 7.24, 0.89], [6.99, 3.55, 5.04], [1.3, 10.17, 5.43], [1.35, 8.45, 7.62], [4.55, 2.66, 9.38], [9.27, 8.76, 6.26], [6.19, 3.35, 1.65], [6.72, 8.16, 3.11], [4.3, 9.18, 4.72], [4.01, 7.68, 7.24], [5.91, 10.33, 9.87], [7.5, 5.21, 2.67], [10.27, 10.07, 10.21], [3.95, 5.07, 7.87], [8.37, 1.75, 5.79], [4.62, 4.6, 5.35], [1.13, 8.03, 0.29], [0.72, 0.89, 7.88], [6.7, 2.48, 7.7], [1.92, 3.67, 1.6], [8.55, 0.41, 8.1]], "Zr": [[2.65, 8.73, 5.92], [6.19, 8.73, 1.06], [0.06, 6.98, 7.17], [9.86, 0.38, 6.31]]}}, "density": {"method": "The volume that VASP's r²SCAN+rVV10 gave after the learned potential's quench.", "known_error": "It was 4% from the measured density (root mean square) in 45 oxide glasses and dense films.", "g_per_cm3": 7.14}, "thermal_conductivity": {"method": "Calculated by the harmonic theory of Allen and Feldman, in r²SCAN+rVV10 without spin, by our plane-wave PAW DFT code. That relaxed the cell's atoms again at its volume, to 0.003 eV/Å, and found its force constants by perturbation theory, at 500 eV and Γ. They were interpolated to 4×4×4 wavevectors, with the long-ranged forces of the Born charges. A mode's diffusivity sums its couplings to the others by the heat flux, and we gave that sum's delta function a Gaussian's standard deviation of 1.3 meV, which is four spacings of the lower half of the modes. The modes have Bose–Einstein statistics, and the structure is frozen at every temperature. Anharmonicity, the long free paths of sound waves, any electrons' heat and a film's interfaces are left out.", "known_error": "It usually reads low, and it failed its check on films. For about 55 bulk oxide glasses at room temperature, it gave a median 0.8 of the measured value, and 0.65 to 1.1 for eight in ten. About a quarter of those were measured as diffusivities, which we multiplied by our own heat capacities. For 19 oxide and nitride films the median was 0.8 too, but that range was 0.5 to 1.6, and it predicted the changes between one laboratory's films no better than assuming none. In–Zn and In–Ga–Zn oxides read 0.45 to 0.75, and no oxide of Hf or Zr could be checked. Other temperatures are nearly unchecked, and the cold values can be much lower still, as Si₃N₄'s was at 100 K.", "at_300_k_w_per_m_k": 0.931, "along_x_y_and_z_at_300_k_w_per_m_k": [0.957, 0.91, 0.926], "by_temperature_w_per_m_k": {"100 K": 0.381, "150 K": 0.573, "200 K": 0.728, "250 K": 0.845, "300 K": 0.931, "400 K": 1.04, "500 K": 1.1, "600 K": 1.14}}, "dielectric_response": {"method": "Perturbation theory in r²SCAN+rVV10 by our DFT code, on a shifted 2×2×2 mesh, with the ions' part from the harmonic modes at Γ. One soft mode can dominate that part in a cell.", "known_error": "These weren't themselves checked against measurements. In 356 oxide cells both constants were a median 2% above those of a method in VASP, whose static constant erred by about 25% against measured oxides. That one was 1.6 to 1.8 times too high for five of nine films with much La or Zr, and only 0.4 to 0.6 of the four highest measured constants, those of Nb₂O₅, SrTa₂O₆, LaLuO₃ and a bismuth borate.", "electronic_dielectric_constant": 3.95, "static_dielectric_constant": 16.8, "mean_born_charges_e": {"Al": 3.03, "Hf": 4.81, "O": -2.29, "Zr": 4.93}}, "run_times": ["r²SCAN+rVV10 relaxation, perturbation theory with a field and Allen–Feldman sums in our DFT code (98 atoms): 745 s on 16 vCPUs (AMD EPYC)."]}